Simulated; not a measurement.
{"formula": "Ti2InS", "space_group": "R3m", "property": "relaxed structure and formation energy", "method": {"name": "r²SCAN", "program": "dft", "known_error": "On compounds other than oxides and halides in our tests, it missed measured formation enthalpies by 0.06 eV per atom and volumes by 1.6% on average. Its competing phases and elements may have used any of our builds. Put on one zero, their energies agreed within 0.13 meV per atom in nine of ten, but about one magnetic run in fifty ended in another state."}, "notes": ["A learned potential took the relaxation's first steps, and DFT finished it. No distortion of lower symmetry was looked for, except any that an order of spins or orbitals brings, so the crystal may be unstable against one.", "The hull is built from a list of measured and predicted phases of these elements, in the same method. Most of those were relaxed by a learned potential and then loosely by DFT, which in a few left the potential's cell as it was.", "In our tests the cohesive energies of 22 transition metals missed by 0.4 eV per atom on average, and a compound carries its elements' errors in proportion.", "The states at the Fermi level are averaged over about 0.1 eV.", "A label such as Ti1 counts that element's sites, in the structure's order.", "Our list of phases has no other structure of this formula, so none was compared."], "structure": {"cell": {"a": 3.364, "c": 21.654}, "sites": [["Ti", "3a", 0, 0, 0], ["Ti", "3a", 0, 0, 0.2102], ["In", "3a", 0, 0, 0.4374], ["S", "3a", 0, 0, 0.6053]], "relaxed_in": "r²SCAN", "before_relaxation": {"source": "a calculated one from the Alexandria database", "space_group": "R3m", "cell": {"a": 3.386, "c": 21.669}, "sites": [["Ti", "3a", 0, 0, 0], ["Ti", "3a", 0, 0, 0.2114], ["In", "3a", 0, 0, 0.438], ["S", "3a", 0, 0, 0.6058]]}}, "values": {"formation_energy_eV_per_atom": -0.883, "energy_above_hull_meV_per_atom": 80, "cohesive_energy_eV_per_atom": 4.56, "band_gap_eV": 0.0, "states_at_fermi_level_per_eV_per_atom": 0.81, "unenhanced_sommerfeld_coefficient_mJ_per_K2_per_mol_of_atoms": 1.91, "density_g_per_cm3": 5.7, "volume_Å3_per_atom": 17.68, "magnetic_order": "none", "dimensions_of_bonding": 3, "is_polar": true, "nearest_neighbours_Å": {"Ti–S": 2.35, "Ti–In": 2.98}, "neighbours": {"Ti1": "3 S at 2.35 Å, 3 In at 2.98 Å and 9 Ti (3 at 3.30 and 6 at 3.36 Å)", "Ti2": "3 S at 2.36 Å, 3 In at 3.01 Å and 9 Ti (3 at 3.30 and 6 at 3.36 Å)", "In": "6 Ti (3 at 2.98 and 3 at 3.01 Å) and 6 In at 3.36 Å", "S": "6 Ti (3 at 2.35 and 3 at 2.36 Å) [STi₆ octahedron]"}, "lowest_mixture_of_other_formulas": [{"formula": "Ti2S", "space_group": "Pnnm", "share_of_atoms": 0.45, "formation_energy_eV_per_atom": -1.209, "structure_is_from": "the Materials Project"}, {"formula": "Ti2In5", "space_group": "P4/mbm", "share_of_atoms": 0.35, "formation_energy_eV_per_atom": -0.251, "structure_is_from": "the Materials Project"}, {"formula": "TiS", "space_group": "P-6m2", "share_of_atoms": 0.2, "formation_energy_eV_per_atom": -1.651, "structure_is_from": "the Materials Project"}], "energy_above_that_mixture_meV_per_atom": 80}, "notes_on_the_results": {"notes": ["Through its 3 S, each Ti shares edges with 3 Ti, and corners with 9 Ti (Ti–S–Ti 91 to 180°). That count leaves out In.", "The formation energy is relative to ω-Ti (lower in r²SCAN than its usual form), tetragonal In and orthorhombic S₈.", "No lower state came from starting with parallel or opposed spins."]}, "run_times": {"relaxation_and_ground_state": ["The learned potential PET-MAD, first guess at the structure, which DFT may not use (4 atoms): 10 s on 4 vCPUs (Intel Xeon).", "r²SCAN single point, 10 runs: from 7 s (4 atoms, 512 k-points, light settings) to 19 s (8 atoms, 256 k-points, spin-polarised, light settings) on 4 vCPUs (AMD EPYC), summing to 1.9 min.", "r²SCAN relaxation (4 atoms, 675 k-points, 5 steps): 15 s on 4 vCPUs (AMD EPYC).", "r²SCAN relaxation (4 atoms, 3,200 k-points, 5 steps): 14 s on 16 vCPUs (AMD EPYC).", "r²SCAN single point with band energies (4 atoms, 722 k-points, bands at 319 k-points): 13 s on 4 vCPUs (AMD EPYC).", "Together these used 14 vCPU-minutes."]}}